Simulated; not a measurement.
{"formula": "BaCoNpO6", "space_group": "P312", "property": "Bader charges", "method": {"name": "r²SCAN+U (U = 2.3 eV on Co and 1 eV on Np), with Bader's analysis of the density", "program": "our DFT code", "known_error": "In our tests on over 100 crystals, our DFT code's and VASP's mean charges of an element differed by 0.01 e in the median, and by about 0.3 e at most, in perchlorates, where our DFT code's match a calculation with all the electrons."}, "notes": ["A Bader charge is not an oxidation state: in a salt it's usually smaller, and in an alloy it also counts how the atoms share the space.", "Our own script averages the atoms' charges, and gives any maximum of the density on a bond between two like atoms of a non-metal or metalloid to those atoms.", "The values leave out spin–orbit coupling.", "The remaining notes are on the crystal's structure and ground state.", "With spin–orbit coupling a gap in r²SCAN+U is usually too narrow, so it needn't be nearer the real one than the gap without."], "structure": {"cell": {"a": 5.183, "c": 5.889}, "sites": [["Ba", "1a", 0, 0, 0], ["Co", "1d", "1/3", "2/3", 0.5], ["Np", "1f", "2/3", "1/3", 0.5], ["O", "6l", 0.0136, 0.3796, 0.6859]], "relaxed_in": "r²SCAN+U (U = 2.3 eV on Co and 1 eV on Np)", "starting_structure": "a calculated one from the Alexandria database"}, "values": {"mean_charges_e": {"Ba": 1.7, "Co": 1.51, "Np": 2.91, "O": -1.02}, "mean_basin_volumes_Å3": {"Ba": 26.1, "Co": 7.3, "Np": 13.4, "O": 14.9}}, "ground_state": {"method": "r²SCAN+U", "program": "our DFT code", "energy_above_hull_meV_per_atom": 150, "magnetic_order": "none"}, "run_times": {"this_property": ["Our DFT code, r²SCAN+U single point with Bader charges (9 atoms, 7×7×7 k-mesh): 32 s on 4 vCPUs (Intel Xeon)."]}}